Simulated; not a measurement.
{"formula": "BaPt2P3", "space_group": "P2_1/c", "property": "point defect", "of": {"defect": "S on P's site", "site": ["P", "4e", 0.0693, 0.1207, 0.5699]}, "method": {"name": "DD-RSH-CAM supercell at one k-point, with the atoms held where r²SCAN left them after a search in PBEsol, and corrected for its size", "program": "VASP 6.6.1, with our DFT code for the band gap and the permittivities, and pydefect 0.10.1 for the correction", "known_error": "Seventeen donors' levels were 0.19 eV from measured ones on average, but the six deeper than 0.1 eV were 0.4 off and the worst 1.7."}, "notes": ["Charges from +1 to −1 were calculated, in a supercell of 48 atoms whose images lie 10.2 Å apart. There, at one mean-value k-point, away from Γ, VASP relaxed twelve defect structures with PBEsol, and then, with r²SCAN, the best at each charge that the defect held. A relaxation stops, often at its first step in the second functional, once it is predicted to gain under 4 meV more in the first or 8 meV in the second, and that gain is counted. One that runs out of steps may have up to 50 meV left. The size correction (after Kumagai and Oba) uses a static permittivity of 20 to 36 by axis. Of three sites it is on the one that is lowest at a charge of +1, by 0.49 and 0.58 eV in PBEsol. Its other charges were started only there, and on another site its levels may differ.", "VASP then ran DD-RSH-CAM on three of the defect's structures and on the perfect cell, with the atoms held. Those are the states that were stable in r²SCAN or might become so, and the hybrid hasn't tested any other charge. The valence-band top is the perfect cell's highest level, moved by r²SCAN's step from its k-point to the true top, and the gap of 0.5 eV is DD-RSH-CAM's by our DFT code. These values leave out spin–orbit coupling, which hardly changes the ground state's gap. DD-RSH-CAM's share of exact exchange falls from 100% at short range to 6% at long range, which is the inverse of the crystal's electronic permittivity, and is half way between at 0.4 Å. Where a band edge is made of d levels whose shell isn't full, DD-RSH-CAM's gap can be far too wide: by 1 to 3 eV in the monoxides from MnO to NiO (Liu et al., 2020, J. Phys.: Condens. Matter 32, 015502). In our tests it is 0.7 eV too wide in TiO₂, whose shell is empty, and in LiCoO₂, whose cobalt has no moment, it is 6.5 eV where HSE06 gives 4.2.", "Only the nearest neighbours are listed, so longer bonds may be left out.", "A shallow level's depth isn't the hybrid's own, since the model takes its mass and permittivity from the study in r²SCAN."], "caution": "Some of these results are doubtful; see the notes after them.", "structure": {"cell": {"a": 8.365, "b": 5.802, "c": 11.7, "beta": 106.78}, "sites": [["Ba", "4e", 0.2403, 0.0861, 0.3521], ["Pt", "2a", 0, 0, 0], ["Pt", "2b", 0.5, 0, 0], ["Pt", "4e", 0.3384, 0.5161, 0.1613], ["P", "4e", 0.0693, 0.1207, 0.5699], ["P", "4e", 0.2757, 0.6158, 0.5829], ["P", "4e", 0.4551, 0.1522, 0.1746]], "relaxed_in": "r²SCAN", "starting_structure": "a calculated one from the Materials Project"}, "values": {"host_band_gap_eV": 0.49, "stable_charges": [1, 0], "transition_levels": [{"charges": "+1/0", "above_valence_band_eV": 0.48, "below_conduction_band_eV": 0.01, "kind": "shallow donor"}]}, "ground_state": {"method": "r²SCAN", "program": "our DFT code", "energy_above_hull_meV_per_atom": 0, "magnetic_order": "none"}, "notes_on_the_results": {"notes": ["As the Fermi level rises through the gap, the defect's charge goes from +1 to 0. (+1/0) is shallow: no deeper state of its electron was found, and a hydrogen-like model with a calculated band mass of 0.59 free-electron masses binds it by roughly 0.01 eV. No negative state was found to be stable in the gap (though the crossing (+1/−1) lies only 0.09 eV inside the conduction band).", "Counting from the valence-band top, the study from r²SCAN's energies, in HSE06's gap of 0.5 eV, has (+1/0) shallow, about 0.01 eV from the conduction-band bottom by a hydrogen-like model.", "At a charge of +1, it has 1 P at 2.24 Å and 2 Pt at 2.37 to 2.40 Å, where P had 1 P at 2.21 Å and 2 Pt at 2.34 to 2.36 Å.", "This method can miss carriers that trap themselves on low-spin Co in its oxides, so it may miss one on Pt here, and a shallow level may in truth be deep. At a charge of −1 the extra electrons spread widely from each of the search's usual starting structures that settled in PBEsol, whose conduction band lies too low. So four distorted starting structures were relaxed again at a k-point where that band lies 0.32 eV higher. None gave a settled structure with those electrons localised in the gap. A DX centre isn't ruled out.", "The remaining notes are on the crystal's structure and ground state.", "In r²SCAN, a gap as narrow as this crystal's is often half the real one, or less."]}, "run_times": {"this_property": ["Our DFT code, r²SCAN DFPT permittivity and Born charges with their ground state (24 atoms, 80 k-points, further k-points of its own for the field's response): 6.3 min on 16 vCPUs (AMD EPYC).", "Our DFT code, RPA@r²SCAN dielectric matrix at one q-point with its ground state (24 atoms, 2 k-points, 2,268 empty bands, 100 eV screening cutoff): 1.8 min on 16 vCPUs (AMD EPYC).", "Our DFT code, DD-RSH-CAM single point (24 atoms, 36 k-points): 5.4 min on 32 vCPUs (AMD EPYC).", "Our DFT code, DD-RSH-CAM's screened stand-in single point with band energies, 5 runs (24 atoms, 36 k-points): from 8.2 min (bands at 6 k-points) to 12 min (bands at 15 k-points) on 32 vCPUs (AMD EPYC), summing to 53 min.", "Our DFT code, r²SCAN single point (24 atoms, 18 k-points): 16 s on 4 vCPUs (AMD EPYC).", "Our DFT code, HSE06 single point with band energies, 3 runs (24 atoms, 36 k-points): from 7.2 min (bands at 6 k-points) to 9.8 min (bands at 14 k-points) on 32 vCPUs (AMD EPYC), summing to 27 min.", "Our DFT code, r²SCAN single point with band energies (24 atoms, 36 k-points, bands at 4 k-points): 9 s on 16 vCPUs (AMD EPYC).", "Our DFT code, r²SCAN DFPT Γ-point phonons, permittivity and Born charges with their ground state (24 atoms, 80 k-points, further k-points of its own for the field's response): 12 min on 16 vCPUs (AMD EPYC).", "pydefect, finite-size charge corrections, 14 runs: 2 to 3 s each on 4 vCPUs, summing to 31 s.", "Its runs, timed or not, include those on the perfect crystal, and the semilocal search for the defect's structures."]}}